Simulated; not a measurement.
{"series": "the O vacancy in a stack of SiO₂ on relaxed Si₀.₂₅Ge₀.₇₅(001), by its depth at interface 1, relaxed Si₀.₂₅Ge₀.₇₅(001) under SiO₂", "what_changes": "its depth, and with it the local bonds and strain, and the potential of any built-in field, which in a glass is an accident of this small cell", "about": "These values are gathered from the members' own records, and the series may have further members that aren't given here. A pair of members is compared in the methods that have both. The methods disagree on it if two put it in opposite orders, each by more than any stated margin, and it's otherwise too close to tell if one is within that margin. Signs are counted likewise. A percentage is null where the mean size is within the margin. Agreement between methods doesn't show that they're right.", "quantities": [{"quantity": "the formation energy of charge 0, in eV, with atoms exchanged with their elements", "methods_and_checks": ["Plane-wave PAW DFT, with waves that fade out about a cutoff of 510 eV and end at 561, the one k-point (¼, ¼, ¼) and 0.01 eV of Gaussian smearing. The meta-GGA r²SCAN and the screened hybrid HSE06 each relaxed all the atoms, at a fixed lattice. Each cell is a periodic stack of 200 to 350 atoms or so, and a charge's images are corrected for in a model of layered dielectrics. Each charge has the lowest form that a search found near that site with the charge kept at the defect. Where a level lies outside the stack's gap, one of its charges is only metastable, and may lie several eV over a form that gives its carrier to the bands. A layer's band edges are calculated apart, in the same functional on a k-mesh, and lined up by the potential at its inner atoms. They are the bulk material's, and lack a thin layer's confinement, though a monolayer's are those of the lone sheet. A crystal's have r²SCAN's shift from spin–orbit coupling, which nothing else has, and a glass's lie in the tails of its bands. Against 10 measured levels of dangling bonds at Si and SiC under SiO₂, HSE06 was 0.58 eV off on average (28% of the gap). That failed our check, as it did no better between like cases than predicting no change. On Si its +1/0 levels were on average 0.31 eV too low (28%), and its 0/−1 levels 0.13 eV too high (12%). On SiC those of a C adatom over a second-layer C, which may not be the measured centre, were 2.01 eV too high (62%). Against 46 measured levels of main-group defects in bulk crystals, placed in the middle of such stacks' channels, HSE06 gave a value for 43, and was 0.13 eV off on average (7% of the gap). That missed our marks, but beat predicting no change between like cases. Against 24 measured levels of transition metals placed likewise, HSE06 was 0.18 eV off on average (13% of the gap). That passed our check. Against 9 measured levels in insulators, which are less surely assigned, HSE06 gave a value for 7, and was 0.54 eV off on average (8% of the insulator's calculated gap), mostly too low. That missed our marks, but beat predicting no change between like cases. Against 36 measured valence offsets at insulators, HSE06 was 0.73 eV off on average (36% of their size), mostly too low. That missed our marks, but beat predicting no change between like cases. HSE06's isotropic hyperfine couplings were a median of 22% from 9 measured ones. That missed our marks, but beat predicting no change between like cases. On SiO₂ on relaxed Si₀.₂₅Ge₀.₇₅(001): The alloy's order has two planes of pure Ge and two of half Ge in turn, which a trend with depth will follow."], "members": [{"member": "0.0 Å into the amorphous SiO₂ from interface 1, relaxed Si₀.₂₅Ge₀.₇₅(001) under SiO₂ (at O143, which was bonded to two Si)", "HSE06": 4.58, "HISS": 4.94, "r²SCAN": 4.75}, {"member": "0.3 Å into the amorphous SiO₂ from interface 1, relaxed Si₀.₂₅Ge₀.₇₅(001) under SiO₂ (at O154, which was bonded to two Si)", "HSE06": 4.6, "HISS": 4.99, "r²SCAN": 4.73}, {"member": "1.5 Å into the amorphous SiO₂ from interface 1, relaxed Si₀.₂₅Ge₀.₇₅(001) under SiO₂ (at O179, which was bonded to two Si)", "HSE06": 4.56, "HISS": 4.93, "r²SCAN": 4.73}, {"member": "3.1 Å into the amorphous SiO₂ from interface 1, relaxed Si₀.₂₅Ge₀.₇₅(001) under SiO₂ (at O190, which was bonded to two Si)", "HSE06": 5.61, "HISS": 6.08, "r²SCAN": 5.77}, {"member": "4.0 Å into the amorphous SiO₂ from interface 1, relaxed Si₀.₂₅Ge₀.₇₅(001) under SiO₂ (at O171, which was bonded to two Si)", "note": "A cell of twice the area moves HSE06's energy of charge +2 by +0.15 eV, so the values aren't converged to better than that.", "HSE06": 5.42, "HISS": 5.93, "r²SCAN": 5.6}, {"member": "5.4 Å into the amorphous SiO₂ from interface 1, relaxed Si₀.₂₅Ge₀.₇₅(001) under SiO₂ (at O153, which was bonded to two Si)", "HSE06": 5.65, "HISS": 6.09, "r²SCAN": 5.82}], "agreement": {"margin": 0.05, "all methods": {"on_each_member's_sign": {"agree": 6, "disagree": 0}, "on_each_pair's_order": {"agree": 11, "disagree": 0, "too_close_to_tell": 4}}, "HISS against HSE06": {"on_each_member's_sign": {"agree": 6, "disagree": 0}, "on_each_pair's_order": {"agree": 11, "disagree": 0, "too_close_to_tell": 4}, "mean_difference": 0.423, "mean_absolute_difference_as_percent_of_the_mean_size": 8.3, "mean_absolute_difference_in_changes_between_members_as_percent_of_their_mean_size": 11.8}, "r²SCAN against HSE06": {"on_each_member's_sign": {"agree": 6, "disagree": 0}, "on_each_pair's_order": {"agree": 11, "disagree": 0, "too_close_to_tell": 4}, "mean_difference": 0.163, "mean_absolute_difference_as_percent_of_the_mean_size": 3.2, "mean_absolute_difference_in_changes_between_members_as_percent_of_their_mean_size": 3.0}}}, {"quantity": "the level +2/+1, in eV over the valence edge of Si₀.₂₅Ge₀.₇₅", "methods_and_checks": ["Plane-wave PAW DFT, with waves that fade out about a cutoff of 510 eV and end at 561, the one k-point (¼, ¼, ¼) and 0.01 eV of Gaussian smearing. The meta-GGA r²SCAN and the screened hybrid HSE06 each relaxed all the atoms, at a fixed lattice. Each cell is a periodic stack of 200 to 350 atoms or so, and a charge's images are corrected for in a model of layered dielectrics. Each charge has the lowest form that a search found near that site with the charge kept at the defect. Where a level lies outside the stack's gap, one of its charges is only metastable, and may lie several eV over a form that gives its carrier to the bands. A layer's band edges are calculated apart, in the same functional on a k-mesh, and lined up by the potential at its inner atoms. They are the bulk material's, and lack a thin layer's confinement, though a monolayer's are those of the lone sheet. A crystal's have r²SCAN's shift from spin–orbit coupling, which nothing else has, and a glass's lie in the tails of its bands. Against 10 measured levels of dangling bonds at Si and SiC under SiO₂, HSE06 was 0.58 eV off on average (28% of the gap). That failed our check, as it did no better between like cases than predicting no change. On Si its +1/0 levels were on average 0.31 eV too low (28%), and its 0/−1 levels 0.13 eV too high (12%). On SiC those of a C adatom over a second-layer C, which may not be the measured centre, were 2.01 eV too high (62%). Against 46 measured levels of main-group defects in bulk crystals, placed in the middle of such stacks' channels, HSE06 gave a value for 43, and was 0.13 eV off on average (7% of the gap). That missed our marks, but beat predicting no change between like cases. Against 24 measured levels of transition metals placed likewise, HSE06 was 0.18 eV off on average (13% of the gap). That passed our check. Against 9 measured levels in insulators, which are less surely assigned, HSE06 gave a value for 7, and was 0.54 eV off on average (8% of the insulator's calculated gap), mostly too low. That missed our marks, but beat predicting no change between like cases. Against 36 measured valence offsets at insulators, HSE06 was 0.73 eV off on average (36% of their size), mostly too low. That missed our marks, but beat predicting no change between like cases. HSE06's isotropic hyperfine couplings were a median of 22% from 9 measured ones. That missed our marks, but beat predicting no change between like cases. On SiO₂ on relaxed Si₀.₂₅Ge₀.₇₅(001): The alloy's order has two planes of pure Ge and two of half Ge in turn, which a trend with depth will follow."], "members": [{"member": "1.5 Å into the amorphous SiO₂ from interface 1, relaxed Si₀.₂₅Ge₀.₇₅(001) under SiO₂ (at O179, which was bonded to two Si)", "note": "In HSE06 these two charges are never the lowest together."}, {"member": "3.1 Å into the amorphous SiO₂ from interface 1, relaxed Si₀.₂₅Ge₀.₇₅(001) under SiO₂ (at O190, which was bonded to two Si)", "note": "In HSE06 these two charges are never the lowest together.", "HSE06": -0.84, "HISS": -0.72, "TASK": -1.16, "r²SCAN": -1.14}, {"member": "4.0 Å into the amorphous SiO₂ from interface 1, relaxed Si₀.₂₅Ge₀.₇₅(001) under SiO₂ (at O171, which was bonded to two Si)", "note": "In HSE06 these two charges are never the lowest together. A cell of twice the area moves HSE06's energy of charge +2 by +0.15 eV, so the values aren't converged to better than that.", "HSE06": -0.7, "HISS": -0.56, "TASK": -1.08, "r²SCAN": -1.0}]}, {"quantity": "the level +2/0, in eV over the valence edge of Si₀.₂₅Ge₀.₇₅", "methods_and_checks": ["Plane-wave PAW DFT, with waves that fade out about a cutoff of 510 eV and end at 561, the one k-point (¼, ¼, ¼) and 0.01 eV of Gaussian smearing. The meta-GGA r²SCAN and the screened hybrid HSE06 each relaxed all the atoms, at a fixed lattice. Each cell is a periodic stack of 200 to 350 atoms or so, and a charge's images are corrected for in a model of layered dielectrics. Each charge has the lowest form that a search found near that site with the charge kept at the defect. Where a level lies outside the stack's gap, one of its charges is only metastable, and may lie several eV over a form that gives its carrier to the bands. A layer's band edges are calculated apart, in the same functional on a k-mesh, and lined up by the potential at its inner atoms. They are the bulk material's, and lack a thin layer's confinement, though a monolayer's are those of the lone sheet. A crystal's have r²SCAN's shift from spin–orbit coupling, which nothing else has, and a glass's lie in the tails of its bands. Against 10 measured levels of dangling bonds at Si and SiC under SiO₂, HSE06 was 0.58 eV off on average (28% of the gap). That failed our check, as it did no better between like cases than predicting no change. On Si its +1/0 levels were on average 0.31 eV too low (28%), and its 0/−1 levels 0.13 eV too high (12%). On SiC those of a C adatom over a second-layer C, which may not be the measured centre, were 2.01 eV too high (62%). Against 46 measured levels of main-group defects in bulk crystals, placed in the middle of such stacks' channels, HSE06 gave a value for 43, and was 0.13 eV off on average (7% of the gap). That missed our marks, but beat predicting no change between like cases. Against 24 measured levels of transition metals placed likewise, HSE06 was 0.18 eV off on average (13% of the gap). That passed our check. Against 9 measured levels in insulators, which are less surely assigned, HSE06 gave a value for 7, and was 0.54 eV off on average (8% of the insulator's calculated gap), mostly too low. That missed our marks, but beat predicting no change between like cases. Against 36 measured valence offsets at insulators, HSE06 was 0.73 eV off on average (36% of their size), mostly too low. That missed our marks, but beat predicting no change between like cases. HSE06's isotropic hyperfine couplings were a median of 22% from 9 measured ones. That missed our marks, but beat predicting no change between like cases. On SiO₂ on relaxed Si₀.₂₅Ge₀.₇₅(001): The alloy's order has two planes of pure Ge and two of half Ge in turn, which a trend with depth will follow."], "members": [{"member": "1.5 Å into the amorphous SiO₂ from interface 1, relaxed Si₀.₂₅Ge₀.₇₅(001) under SiO₂ (at O179, which was bonded to two Si)", "HSE06": -1.2, "HISS": -1.12, "TASK": -1.57, "r²SCAN": -1.3}, {"member": "3.1 Å into the amorphous SiO₂ from interface 1, relaxed Si₀.₂₅Ge₀.₇₅(001) under SiO₂ (at O190, which was bonded to two Si)", "HSE06": -1.78, "HISS": -1.67, "TASK": -2.03, "r²SCAN": -2.0}, {"member": "4.0 Å into the amorphous SiO₂ from interface 1, relaxed Si₀.₂₅Ge₀.₇₅(001) under SiO₂ (at O171, which was bonded to two Si)", "note": "A cell of twice the area moves HSE06's energy of charge +2 by +0.15 eV, so the values aren't converged to better than that.", "HSE06": -1.79, "HISS": -1.63, "TASK": -2.22, "r²SCAN": -2.0}], "agreement": {"margin": 0.05, "HISS against HSE06": {"on_each_member's_sign": {"agree": 3, "disagree": 0}, "on_each_pair's_order": {"agree": 2, "disagree": 0, "too_close_to_tell": 1}, "mean_difference": 0.117, "mean_absolute_difference_as_percent_of_the_mean_size": 7.3, "mean_absolute_difference_in_changes_between_members_as_percent_of_their_mean_size": 13.6}, "TASK against HSE06": {"on_each_member's_sign": {"agree": 3, "disagree": 0}, "on_each_pair's_order": {"agree": 2, "disagree": 0, "too_close_to_tell": 1}, "mean_absolute_difference_as_percent_of_the_mean_size": 22.0, "mean_absolute_difference_in_changes_between_members_as_percent_of_their_mean_size": 30.5}, "r²SCAN against HSE06": {"on_each_member's_sign": {"agree": 3, "disagree": 0}, "on_each_pair's_order": {"agree": 2, "disagree": 0, "too_close_to_tell": 1}, "mean_difference": -0.177, "mean_absolute_difference_as_percent_of_the_mean_size": 11.1, "mean_absolute_difference_in_changes_between_members_as_percent_of_their_mean_size": 20.3}}}, {"quantity": "the level +1/0, in eV over the valence edge of Si₀.₂₅Ge₀.₇₅", "methods_and_checks": ["Plane-wave PAW DFT, with waves that fade out about a cutoff of 510 eV and end at 561, the one k-point (¼, ¼, ¼) and 0.01 eV of Gaussian smearing. The meta-GGA r²SCAN and the screened hybrid HSE06 each relaxed all the atoms, at a fixed lattice. Each cell is a periodic stack of 200 to 350 atoms or so, and a charge's images are corrected for in a model of layered dielectrics. Each charge has the lowest form that a search found near that site with the charge kept at the defect. Where a level lies outside the stack's gap, one of its charges is only metastable, and may lie several eV over a form that gives its carrier to the bands. A layer's band edges are calculated apart, in the same functional on a k-mesh, and lined up by the potential at its inner atoms. They are the bulk material's, and lack a thin layer's confinement, though a monolayer's are those of the lone sheet. A crystal's have r²SCAN's shift from spin–orbit coupling, which nothing else has, and a glass's lie in the tails of its bands. Against 10 measured levels of dangling bonds at Si and SiC under SiO₂, HSE06 was 0.58 eV off on average (28% of the gap). That failed our check, as it did no better between like cases than predicting no change. On Si its +1/0 levels were on average 0.31 eV too low (28%), and its 0/−1 levels 0.13 eV too high (12%). On SiC those of a C adatom over a second-layer C, which may not be the measured centre, were 2.01 eV too high (62%). Against 46 measured levels of main-group defects in bulk crystals, placed in the middle of such stacks' channels, HSE06 gave a value for 43, and was 0.13 eV off on average (7% of the gap). That missed our marks, but beat predicting no change between like cases. Against 24 measured levels of transition metals placed likewise, HSE06 was 0.18 eV off on average (13% of the gap). That passed our check. Against 9 measured levels in insulators, which are less surely assigned, HSE06 gave a value for 7, and was 0.54 eV off on average (8% of the insulator's calculated gap), mostly too low. That missed our marks, but beat predicting no change between like cases. Against 36 measured valence offsets at insulators, HSE06 was 0.73 eV off on average (36% of their size), mostly too low. That missed our marks, but beat predicting no change between like cases. HSE06's isotropic hyperfine couplings were a median of 22% from 9 measured ones. That missed our marks, but beat predicting no change between like cases. On SiO₂ on relaxed Si₀.₂₅Ge₀.₇₅(001): The alloy's order has two planes of pure Ge and two of half Ge in turn, which a trend with depth will follow."], "members": [{"member": "1.5 Å into the amorphous SiO₂ from interface 1, relaxed Si₀.₂₅Ge₀.₇₅(001) under SiO₂ (at O179, which was bonded to two Si)", "note": "In HSE06 these two charges are never the lowest together.", "HSE06": -2.01, "HISS": -1.89, "TASK": -2.47, "r²SCAN": -2.11}, {"member": "3.1 Å into the amorphous SiO₂ from interface 1, relaxed Si₀.₂₅Ge₀.₇₅(001) under SiO₂ (at O190, which was bonded to two Si)", "note": "In HSE06 these two charges are never the lowest together."}, {"member": "4.0 Å into the amorphous SiO₂ from interface 1, relaxed Si₀.₂₅Ge₀.₇₅(001) under SiO₂ (at O171, which was bonded to two Si)", "note": "In HSE06 these two charges are never the lowest together. A cell of twice the area moves HSE06's energy of charge +2 by +0.15 eV, so the values aren't converged to better than that.", "HSE06": -2.88, "HISS": -2.7, "TASK": -3.36, "r²SCAN": -3.01}]}, {"quantity": "the formation energy of charge +2, in eV, with atoms exchanged with their elements and the Fermi level at the valence edge of Si₀.₂₅Ge₀.₇₅", "methods_and_checks": ["Plane-wave PAW DFT, with waves that fade out about a cutoff of 510 eV and end at 561, the one k-point (¼, ¼, ¼) and 0.01 eV of Gaussian smearing. The meta-GGA r²SCAN and the screened hybrid HSE06 each relaxed all the atoms, at a fixed lattice. Each cell is a periodic stack of 200 to 350 atoms or so, and a charge's images are corrected for in a model of layered dielectrics. Each charge has the lowest form that a search found near that site with the charge kept at the defect. Where a level lies outside the stack's gap, one of its charges is only metastable, and may lie several eV over a form that gives its carrier to the bands. A layer's band edges are calculated apart, in the same functional on a k-mesh, and lined up by the potential at its inner atoms. They are the bulk material's, and lack a thin layer's confinement, though a monolayer's are those of the lone sheet. A crystal's have r²SCAN's shift from spin–orbit coupling, which nothing else has, and a glass's lie in the tails of its bands. Against 10 measured levels of dangling bonds at Si and SiC under SiO₂, HSE06 was 0.58 eV off on average (28% of the gap). That failed our check, as it did no better between like cases than predicting no change. On Si its +1/0 levels were on average 0.31 eV too low (28%), and its 0/−1 levels 0.13 eV too high (12%). On SiC those of a C adatom over a second-layer C, which may not be the measured centre, were 2.01 eV too high (62%). Against 46 measured levels of main-group defects in bulk crystals, placed in the middle of such stacks' channels, HSE06 gave a value for 43, and was 0.13 eV off on average (7% of the gap). That missed our marks, but beat predicting no change between like cases. Against 24 measured levels of transition metals placed likewise, HSE06 was 0.18 eV off on average (13% of the gap). That passed our check. Against 9 measured levels in insulators, which are less surely assigned, HSE06 gave a value for 7, and was 0.54 eV off on average (8% of the insulator's calculated gap), mostly too low. That missed our marks, but beat predicting no change between like cases. Against 36 measured valence offsets at insulators, HSE06 was 0.73 eV off on average (36% of their size), mostly too low. That missed our marks, but beat predicting no change between like cases. HSE06's isotropic hyperfine couplings were a median of 22% from 9 measured ones. That missed our marks, but beat predicting no change between like cases. On SiO₂ on relaxed Si₀.₂₅Ge₀.₇₅(001): The alloy's order has two planes of pure Ge and two of half Ge in turn, which a trend with depth will follow."], "members": [{"member": "1.5 Å into the amorphous SiO₂ from interface 1, relaxed Si₀.₂₅Ge₀.₇₅(001) under SiO₂ (at O179, which was bonded to two Si)", "HSE06": 6.95, "HISS": 7.17, "r²SCAN": 7.33}, {"member": "3.1 Å into the amorphous SiO₂ from interface 1, relaxed Si₀.₂₅Ge₀.₇₅(001) under SiO₂ (at O190, which was bonded to two Si)", "HSE06": 9.16, "HISS": 9.41, "r²SCAN": 9.78}, {"member": "4.0 Å into the amorphous SiO₂ from interface 1, relaxed Si₀.₂₅Ge₀.₇₅(001) under SiO₂ (at O171, which was bonded to two Si)", "note": "A cell of twice the area moves HSE06's energy of charge +2 by +0.15 eV, so the values aren't converged to better than that.", "HSE06": 9.01, "HISS": 9.19, "r²SCAN": 9.6}], "agreement": {"margin": 0.05, "all methods": {"on_each_member's_sign": {"agree": 3, "disagree": 0}, "on_each_pair's_order": {"agree": 3, "disagree": 0}}, "HISS against HSE06": {"on_each_member's_sign": {"agree": 3, "disagree": 0}, "on_each_pair's_order": {"agree": 3, "disagree": 0}, "mean_difference": 0.217, "mean_absolute_difference_as_percent_of_the_mean_size": 2.6, "mean_absolute_difference_in_changes_between_members_as_percent_of_their_mean_size": 3.2}, "r²SCAN against HSE06": {"on_each_member's_sign": {"agree": 3, "disagree": 0}, "on_each_pair's_order": {"agree": 3, "disagree": 0}, "mean_difference": 0.53, "mean_absolute_difference_as_percent_of_the_mean_size": 6.3, "mean_absolute_difference_in_changes_between_members_as_percent_of_their_mean_size": 10.9}}}, {"quantity": "the formation energy of charge +1, in eV, with atoms exchanged with their elements and the Fermi level at the valence edge of Si₀.₂₅Ge₀.₇₅", "methods_and_checks": ["Plane-wave PAW DFT, with waves that fade out about a cutoff of 510 eV and end at 561, the one k-point (¼, ¼, ¼) and 0.01 eV of Gaussian smearing. The meta-GGA r²SCAN and the screened hybrid HSE06 each relaxed all the atoms, at a fixed lattice. Each cell is a periodic stack of 200 to 350 atoms or so, and a charge's images are corrected for in a model of layered dielectrics. Each charge has the lowest form that a search found near that site with the charge kept at the defect. Where a level lies outside the stack's gap, one of its charges is only metastable, and may lie several eV over a form that gives its carrier to the bands. A layer's band edges are calculated apart, in the same functional on a k-mesh, and lined up by the potential at its inner atoms. They are the bulk material's, and lack a thin layer's confinement, though a monolayer's are those of the lone sheet. A crystal's have r²SCAN's shift from spin–orbit coupling, which nothing else has, and a glass's lie in the tails of its bands. Against 10 measured levels of dangling bonds at Si and SiC under SiO₂, HSE06 was 0.58 eV off on average (28% of the gap). That failed our check, as it did no better between like cases than predicting no change. On Si its +1/0 levels were on average 0.31 eV too low (28%), and its 0/−1 levels 0.13 eV too high (12%). On SiC those of a C adatom over a second-layer C, which may not be the measured centre, were 2.01 eV too high (62%). Against 46 measured levels of main-group defects in bulk crystals, placed in the middle of such stacks' channels, HSE06 gave a value for 43, and was 0.13 eV off on average (7% of the gap). That missed our marks, but beat predicting no change between like cases. Against 24 measured levels of transition metals placed likewise, HSE06 was 0.18 eV off on average (13% of the gap). That passed our check. Against 9 measured levels in insulators, which are less surely assigned, HSE06 gave a value for 7, and was 0.54 eV off on average (8% of the insulator's calculated gap), mostly too low. That missed our marks, but beat predicting no change between like cases. Against 36 measured valence offsets at insulators, HSE06 was 0.73 eV off on average (36% of their size), mostly too low. That missed our marks, but beat predicting no change between like cases. HSE06's isotropic hyperfine couplings were a median of 22% from 9 measured ones. That missed our marks, but beat predicting no change between like cases. On SiO₂ on relaxed Si₀.₂₅Ge₀.₇₅(001): The alloy's order has two planes of pure Ge and two of half Ge in turn, which a trend with depth will follow."], "members": [{"member": "1.5 Å into the amorphous SiO₂ from interface 1, relaxed Si₀.₂₅Ge₀.₇₅(001) under SiO₂ (at O179, which was bonded to two Si)", "HSE06": 6.57, "HISS": 6.82, "r²SCAN": 6.84}, {"member": "3.1 Å into the amorphous SiO₂ from interface 1, relaxed Si₀.₂₅Ge₀.₇₅(001) under SiO₂ (at O190, which was bonded to two Si)", "HSE06": 8.33, "HISS": 8.69, "r²SCAN": 8.63}, {"member": "4.0 Å into the amorphous SiO₂ from interface 1, relaxed Si₀.₂₅Ge₀.₇₅(001) under SiO₂ (at O171, which was bonded to two Si)", "note": "A cell of twice the area moves HSE06's energy of charge +2 by +0.15 eV, so the values aren't converged to better than that.", "HSE06": 8.31, "HISS": 8.63, "r²SCAN": 8.6}], "agreement": {"margin": 0.05, "all methods": {"on_each_member's_sign": {"agree": 3, "disagree": 0}, "on_each_pair's_order": {"agree": 2, "disagree": 0, "too_close_to_tell": 1}}, "HISS against HSE06": {"on_each_member's_sign": {"agree": 3, "disagree": 0}, "on_each_pair's_order": {"agree": 2, "disagree": 0, "too_close_to_tell": 1}, "mean_difference": 0.31, "mean_absolute_difference_as_percent_of_the_mean_size": 4.0, "mean_absolute_difference_in_changes_between_members_as_percent_of_their_mean_size": 6.2}, "r²SCAN against HSE06": {"on_each_member's_sign": {"agree": 3, "disagree": 0}, "on_each_pair's_order": {"agree": 2, "disagree": 0, "too_close_to_tell": 1}, "mean_difference": 0.287, "mean_absolute_difference_as_percent_of_the_mean_size": 3.7, "mean_absolute_difference_in_changes_between_members_as_percent_of_their_mean_size": 1.7}}}]}